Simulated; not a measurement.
{"formula": "Cs2RbPbBr5", "space_group": "Immm", "property": "refractive index and optical absorption", "method": {"name": "r²SCAN+rVV10 by independent particles, moved to HSE06's gap, without excitons, local fields, phonons or spin–orbit coupling", "program": "dft", "known_error": "In our tests on 54 crystals with direct gaps over 1.2 eV, it missed the refractive index measured below the gap by 3% on average, while Abbe numbers were about a quarter too high, and absorption near the edge was often only half the measured."}, "notes": ["If p, d or f levels of Pb form a band edge, spin–orbit coupling mixes them, which can shrink the spread between polarisations.", "The onsets share the error of HSE06's gap. In our tests on ten halides of Tl or Pb, HSE06 without spin–orbit coupling missed the measured gap by 0.3 eV on average, either way.", "In our tests on five halides of Tl or Pb, HSE06's gap with the coupling was 0.4 to 1.0 eV narrower than the measured one.", "Coordinates of k are in the reciprocal axes of the conventional cell.", "The remaining notes are on the crystal's structure and ground state.", "Without spin–orbit coupling, the gap in r²SCAN+rVV10 of a halide of Tl or Pb is typically about 10% too narrow.", "With spin–orbit coupling a gap in r²SCAN+rVV10 is usually too narrow, so it needn't be nearer the real one than the gap without."], "caution": "Some of these results are doubtful; see the notes after them.", "structure": {"cell": {"a": 5.73, "b": 8.047, "c": 17.315}, "sites": [["Cs", "4i", 0, 0, 0.2964], ["Rb", "2b", 0, 0.5, 0.5], ["Pb", "2d", 0.5, 0, 0.5], ["Br", "2c", 0.5, 0.5, 0], ["Br", "8l", 0, 0.2414, 0.1252]], "relaxed_in": "r²SCAN+rVV10", "starting_structure": "a calculated one from the Alexandria database"}, "values": {"refractive_index_at_long_wavelengths": 1.8, "electronic_permittivity": 3.24, "refractive_index_at_589_nm": 1.87, "refractive_index_at_589_nm_by_polarisation": {"along a": 1.95, "along b": 1.82, "along c": 1.84}, "birefringence_at_long_wavelengths": 0.085, "birefringence_at_589_nm": 0.133, "abbe_number": 14, "onset_of_direct_absorption_at_1_per_μm_eV": 3.46, "onset_above_band_gap_eV": 0.09, "onset_of_direct_absorption_at_10_per_μm_eV": 3.46, "direct_absorption_at_589_nm_per_μm": 0, "efficiency_of_an_ideal_solar_cell_0.5_μm_thick_by_direct_absorption_percent": 1.4}, "ground_state": {"method": "r²SCAN+rVV10", "program": "dft", "energy_above_hull_meV_per_atom": 85, "magnetic_order": "none"}, "notes_on_the_results": {"notes": ["Every transition is moved up by 0.35 eV, which makes the least direct gap 3.46 eV, as in HSE06. The band gap in HSE06 is 3.37 eV, and without phonons nothing is absorbed between the two.", "The transition across r²SCAN+rVV10's least direct gap, at the zone-boundary point k = (0.5, 0.5, 0), is allowed: its Kane energy 2|p|²/m is 5.25 eV, as a mean over polarisations (16 along a, 0.01 along b and 0.00 along c).", "Some polarisation reaches 1 per μm at 3.46 eV, and at 4.34 eV all of them do, a spread of 0.88 eV. By axis, it is first reached at 3.46 eV along a, 4.20 eV along b and 4.34 eV along c.", "Up to 10 eV, the mean ε₂, smoothed by 0.1 eV, has peaks of 2.0 at 3.6 eV, 5.2 at 5.9 eV and 2.8 at 8.2 eV.", "Spin–orbit coupling, which is left out, narrows the least direct gap by 0.61 eV, and may move the onsets by as much. A solar cell's efficiency could be far from this one."]}, "run_times": {"this_property": ["HSE06 single point with band energies (9 atoms, 16 k-points, bands at 2 k-points): 13 s on 16 vCPUs (Intel Xeon).", "r²SCAN+rVV10 single point with independent-particle optics (9 atoms, 48 k-points, 104 bands, k·p interpolation between the k-points): 36 s on 4 vCPUs (Intel Xeon).", "r²SCAN+rVV10 single point with independent-particle optics (9 atoms, 48 k-points, 1 k-point for the optics, 26 empty bands): 28 s on 4 vCPUs (Intel Xeon).", "Together these used 7.7 vCPU-minutes."]}}